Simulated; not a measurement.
{"title": "Diffusion of Mg through TaB₂, by Ta vacancies", "series": ["Guests in TaB₂, on the Ta site", "Mg in conducting borides, oxides and phosphides, on a metal's site"], "method": "Plane-wave PAW DFT in our DFT code, in a neutral periodic cell of the ideal crystal, of fixed size, at 0 K, with no zero-point energy or spin–orbit coupling. The learned potentials PET-MAD-S 1.6 and PET-OMat-S 1.0 proposed starting structures, and give none of the values. r²SCAN relaxed them with quicker settings: a 2×2×2 k-mesh, a smearing of 0.2 eV, coarser grids, larger cores for a host's late metals, and plane waves that fade out around 390 eV. r²SCAN's energies are single points at those structures, on a 6×6×5 mesh (interpolated from a coarser one) with that cutoff at 390 eV and a search for lower electronic and magnetic states, and are extrapolated from a smearing of 0.1 eV to none. PBEsol, RPBE and optB86b-vdW gave single points on the coarse mesh, with spin only where r²SCAN has moments and with those structures stretched to each one's own lattice, and take r²SCAN's correction for the mesh. Tantalum has 13 valence electrons.", "search": "As the barrier was high, each potential led a search of its own. In the one that is kept, the potential found 20 forms and tried 122 paths between them. Over both, r²SCAN made 37 relaxations, screened the saddles that could matter by single points, and made 22 climbing-image elastic bands, from bent starts. No saddle's vibrations were calculated. The search allows one vacancy, within 5.6 Å of the guest, and at most one host atom on a wrong site, so it leaves out clusters of vacancies. This is diffusion through the perfect lattice, while in a real film grain boundaries are often much faster.", "definitions": "The migration barrier is the highest saddle of the lowest path found on which the guest can travel without end, over the defect's lowest form. The pair has to travel as a whole, so the vacancy must also get round the guest, or leave it and come back. A binding energy is positive where the two attract. The activation energies are the highest saddle over the lone guest on its site, with and without the cost of making the vacancy, and hold at low temperature while few guests are paired. But where a vacancy costs less than the binding energy, most guests on these sites are paired in equilibrium, so the one with equilibrium vacancies counts from the pair, and equals the migration barrier. Clusters aren't allowed for. A guest that prefers another sort of site has to pay that difference too. A removed host atom joins its own pure element (body-centred cubic Ta; α-rhombohedral B), so energies for different sites aren't for one equilibrium. A relaxation volume is by how much the defect would swell the crystal at a fixed shape (which the bulk modulus also assumes), and directions are on the conventional cell's three axes.", "known_errors": "Against measurements, the main method's activation energies with equilibrium vacancies, taken at a pure element's chemical potential or midway between the two and not at these records' narrower limits, were 51% off on average (2.25 eV, and at worst 101% too high, for Mo in MoSi₂) for 10 cases in TiC, ZrC, NbC, NiAl, MoSi₂, TiSi₂, CoSi₂ and TiN, and 9 were too high. That misses our mark for the values. The other functionals erred alike. The cell's size and the search's limits explain a part. The rest, which wasn't tested, is probably that real samples are off stoichiometry, and diffuse by clusters of defects or along boundaries. So diffusion in a real film may be many decades faster. The barrier wasn't checked apart from the other terms. In tests, a final mesh 1.6 times as dense moved 9 barriers by 0.01 eV on average (0.4% of their size, and 0.03 eV at most), and 21 vacancies' formation energies by 0.03 eV on average (1.4% of their size, and 0.13 eV at most). Cells of twice the size moved 14 barriers by 0.09 eV on average (3.0% of their size, and 0.39 eV at most), and 12 vacancies' formation energies by 0.07 eV on average (2.3% of their size, and 0.29 eV at most). VASP in our DFT code's place moved 7 barriers by 0.01 eV on average (0.3% of their size, and 0.02 eV at most), and 4 vacancies' formation energies by 0.01 eV on average (0.3% of their size, and 0.02 eV at most). The search can miss a lower path or form. Of 53 routes that a test searched again, twice as hard and with other potentials, 4 ended with a saddle or a resting form over 0.1 eV lower, and 2 with one that much higher, by up to 23% of the barrier. Binding energies are less sure in proportion. The denser mesh moved 7 of them by 0.03 eV on average (9% of their size, and 0.06 eV at most), and the larger cells moved 10 by 0.04 eV (10%, and 0.14 eV at most).", "host": {"name": "TaB₂", "structure": "AlB₂ type", "space_group": "P6/mmm (191)", "r²SCAN lattice constants, Å": [3.09, 3.09, 3.304], "r²SCAN bulk modulus, GPa": 315, "supercell": "192 sites, at least 12.36 Å from their images", "formation energy, eV per atom": {"r²SCAN": -0.68, "PBEsol": -0.71, "RPBE": -0.63, "optB86b-vdW": -0.66}, "r²SCAN mean Bader charges, e": {"Ta": 1.53, "B": -0.76}}, "values": {"migration barrier, eV": {"r²SCAN": 6.44, "PBEsol": 6.71, "RPBE": 6.21, "optB86b-vdW": 6.37}, "vacancy's formation energy, eV": {"against pure Ta": {"r²SCAN": 0.17, "PBEsol": 0.76, "RPBE": 0.18, "optB86b-vdW": 0.42}}, "binding energy of the lowest pair, eV": {"r²SCAN": 0.02, "PBEsol": 0.01, "RPBE": 0.01, "optB86b-vdW": 0.01}, "activation energy at a fixed concentration of vacancies, eV": {"r²SCAN": 6.42, "PBEsol": 6.7, "RPBE": 6.2, "optB86b-vdW": 6.35}, "r²SCAN binding energy of a pair 5.35 Å apart, eV": 0.02, "the path's highest hop that moves the guest": {"in which": "the guest moves 2.94 Å", "its top over the lowest pair, eV": {"r²SCAN": 3.0, "PBEsol": 3.0, "RPBE": 2.81, "optB86b-vdW": 2.88}}, "directions": "That barrier is for travel within the (0 0 1) plane or any equivalent. A vacancy that goes further than 5.6 Å from the guest wasn't tried, and might open more directions at that barrier.", "migration barrier in all three dimensions (an upper bound), eV": {"r²SCAN": 8.65, "PBEsol": 8.99, "RPBE": 8.18, "optB86b-vdW": 8.55}, "agreement": "r²SCAN, PBEsol, RPBE and optB86b-vdW put the migration barrier from 6.21 to 6.71 eV, a spread of 8% of r²SCAN's value."}, "rates": {"about": "Each is log₁₀ of a rate in s⁻¹, as ν exp(−E/kT) with that functional's energy. ν is 4.3 THz, the frequency in a sine-shaped well of the limiting hop's r²SCAN height, length and mass. That leaves out the entropy and the number of equivalent hops, which can add two or more decades, and an error of 0.1 eV is 0.75 decades at 400 °C.", "one pair's passages over the highest saddle": {"100 °C": {"r²SCAN": -74.3, "PBEsol": -78.0, "RPBE": -71.3, "optB86b-vdW": -73.3}, "400 °C": {"r²SCAN": -35.5, "PBEsol": -37.6, "RPBE": -33.9, "optB86b-vdW": -35.0}, "800 °C": {"r²SCAN": -17.6, "PBEsol": -18.9, "RPBE": -16.6, "optB86b-vdW": -17.3}}}, "the lowest form, in r²SCAN": {"form": "The guest is on a site of Ta, 0.01 Å from its centre. Empty site: Ta (5.3 Å from the guest).", "guest's nearest atoms' distances, Å": {"B": [2.42, 2.42, 2.42, 2.42, 2.42, 2.42, 2.42, 2.42, 2.42, 2.42, 2.42, 2.42], "Ta": [3.09, 3.09, 3.09, 3.09, 3.1, 3.1]}, "guest's Bader charge, e": 1.7, "guest's Bader volume, Å³": 4.4, "guest's moment, μB": 0.0, "relaxation volume, Å³": -4.8, "atoms around the guest (x y z from it, Å)": "B -1.53 -0.88 -1.65; B 1.53 -0.88 -1.65; B 1.53 -0.88 1.65; B -1.53 -0.88 1.65; B 1.54 0.89 -1.64; B -1.54 0.89 -1.64; B -1.54 0.89 1.64; B 1.54 0.89 1.64; B 0.00 1.78 1.64; B 0.00 1.78 -1.64; B 0.00 -1.78 -1.64; B 0.00 -1.78 1.64; Ta -3.09 0.01 0.00; Ta 3.09 0.01 0.00; Ta 1.54 -2.68 0.00; Ta -1.54 -2.68 0.00; Ta -1.55 2.68 0.00; Ta 1.55 2.68 0.00; Ta 0.00 0.00 -3.33; Ta 0.00 0.00 3.33"}, "the highest saddle, in r²SCAN": {"on a hop in which": "an atom of Ta moves 3.04 Å", "that atom's nearest atoms' distances, Å": {"B": [2.12, 2.12, 2.15, 2.15, 2.75, 2.75], "Ta": [2.69]}, "guest's nearest atoms' distances, Å": {"B": [2.38, 2.38, 2.38, 2.39, 2.42, 2.42, 2.42, 2.42, 2.47, 2.47, 2.47, 2.47], "Ta": [3.05, 3.05]}, "guest's Bader charge, e": 1.7, "guest's Bader volume, Å³": 4.5, "guest's moment, μB": 0.0, "relaxation volume, Å³": 3.6, "atoms around the guest (x y z from it, Å)": "B -0.03 -1.72 -1.65; B -0.03 -1.72 1.65; B 1.51 -0.87 -1.63; B 1.51 -0.87 1.63; B -1.57 -0.82 -1.65; B -1.57 -0.82 1.65; B 1.49 0.94 -1.66; B 1.49 0.94 1.66; B -0.04 1.84 1.64; B -0.04 1.84 -1.64; B -1.58 0.96 1.64; B -1.58 0.96 -1.64; Ta -1.59 -2.60 0.00; Ta 3.04 0.18 0.00; Ta -3.13 0.08 0.00; Ta 1.48 2.78 0.00; Ta -1.59 2.76 0.00; Ta -0.06 0.08 3.36; Ta -0.06 0.08 -3.36"}, "path": {"about": "Energies here are r²SCAN's with the quicker settings, over form A, which is the lowest with the final ones. These hops can be repeated without end, and each round advances the guest by 1.55 Å along [1 0 0] on average.", "forms": {"A": {"energy, eV": 0.0, "form": "The guest is on a site of Ta, 0.01 Å from its centre. Empty site: Ta (5.3 Å from the guest)."}, "B": {"energy, eV": 0.4, "form": "The guest is on a site of Ta, 0.08 Å from its centre. Empty site: Ta (3.0 Å from the guest)."}}, "hops": [{"from": "A", "to": "B", "in which": "an atom of Ta moves 3.04 Å", "top, eV": 6.3}, {"from": "B", "to": "B", "in which": "the guest moves 2.94 Å", "top, eV": 2.97}, {"from": "B", "to": "A", "in which": "an atom of Ta moves 3.04 Å", "top, eV": 6.3}]}, "notes_on_the_results": {"doubts": ["In r²SCAN this ideal crystal would gain by forming vacancies at any chemical potentials, so a real one probably differs from it, and nothing is given for an equilibrium."]}, "run_times": ["r²SCAN relaxation of the perfect supercell, in our DFT code (192 atoms): 106 s on 16 vCPUs (AMD EPYC).", "r²SCAN single points at the full cutoff, on the fine mesh with a search for lower electronic states, and on the coarse mesh, in our DFT code, 2 runs (191 to 192 atoms): 726 to 793 s each on 16 vCPUs (AMD EPYC).", "single points in PBEsol, RPBE, optB86b-vdW, in our DFT code, 2 runs (191 to 192 atoms): 202 to 213 s each on 8 vCPUs (AMD EPYC).", "relaxations of a reference crystal or molecule in each functional, in our DFT code, 8 runs (1 to 36 atoms): 5 to 49 s each on 8 vCPUs (AMD EPYC).", "a search for forms and paths with the learned potential PET-OMat-S 1.0, which only proposes structures (191 atoms): 1,004 s on 8 vCPUs (AMD EPYC).", "a stretch of the search for the lowest path, which is many r²SCAN relaxations and elastic bands, in our DFT code, 2 runs (191 atoms): 131 to 757 s each on one H100.", "a search for forms and paths with the learned potential PET-MAD-S 1.6, which only proposes structures (191 atoms): 5,664 s on 8 vCPUs (AMD EPYC).", "r²SCAN single points at the full cutoff, on the fine mesh with a search for lower electronic states, and on the coarse mesh, in our DFT code, 6 runs (191 to 192 atoms): 31 to 58 s each on one H100.", "single points in PBEsol, RPBE, optB86b-vdW, in our DFT code, 2 runs (191 to 192 atoms): 14 to 50 s each on one H100.", "a search for single sites' forms with the learned potential PET-OMat-S 1.0, which only proposes structures, 2 runs (191 to 192 atoms): 88 to 785 s each on 4 vCPUs (AMD EPYC).", "r²SCAN relaxations of one site, in our DFT code, 2 runs (191 to 192 atoms): 107 to 150 s each on 8 vCPUs (AMD EPYC, AMD EPYC 9755)."]}